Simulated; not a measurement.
{"what": "The least recoil energy that knocks N off a surface, as in sputtering and in the ion step of plasma atomic layer etching", "surface": "bare Mo(110), then modified (added N: 9 in the cell, or 10.7 per nm²)", "kick": "It's given to the N atom, along the outward normal.", "series": "Other records change the material, its ending, the modifier, its coverage, the kicked atoms or the angle.", "method": "Born–Oppenheimer molecular dynamics in plane-wave PAW DFT, with r²SCAN in VASP, a cutoff of 400 eV and no dipole correction. It has a shifted 2×2 mesh, Gaussian smearing of 0.2 eV, whose free energy it follows, and the PAW files Mo and N.", "search": "The kicked atoms are given one common velocity, and the rest start still, at 0 K. Velocity Verlet moves them on VASP's forces, with no thermostat and a time step that keeps each move under about 0.1 Å. As bonds stretch, the electrons are solved again from spin-polarised starts, and a lower state is taken. A trial near the threshold then goes back to about where that state became the lower. The energy that it still gains is added to the outward motion of the kicked atoms and their ligands. A trial ends once the leading atom has turned back, or has come clear, with whatever it carries, by 2.5 Å more than the covalent radii's sum and at least 4 Å, or by 0.8 Å less once it's over the whole slab and pulled by under 0.2 eV/Å. One that does neither in 1.6 ps or 700 steps, or that nears the slab's next image, counts as not leaving. One that is clear counts as leaving if it has energy to spare. That is its kinetic energy along the normal, less the binding that remains and the numerical drift of the total energy, of which a hot molecule, or one with atoms that weren't kicked, is charged only its rise's share. The binding comes from the slab and the fragment calculated apart, each neutral and as it stands. Kicks are tried until one that takes it off and one that doesn't lie within 6%. That assumes that a stronger kick never does less, which can fail where the atom runs into others or can take them with it. Where that seemed likely, a weaker kick was tried too.", "limits": "This is one site and one direction, and counts only the first flight. What leaves is taken to be neutral, and the electrons stay in their lowest state that was found. Their total spin is free to change, which a real flight may be too quick for, and would then cost more. There are no vibrations, which would spread the threshold, and no spin–orbit coupling, which would lower it for a heavy open-shell atom. It isn't the ion energy at which sputtering begins, since an ion passes on only part of its energy, and that has to be turned outwards.", "check_against_measurements": "Three thresholds in r²SCAN were checked against electron-beam damage. A threshold's largest part is the energy to free an atom, which was checked by 24 elements' cohesive energies, without zero-point or spin–orbit terms. In r²SCAN those are a mean of 0.36 eV (6%) off, and the differences between elements 0.51 eV (25%), of which 94% have the right sign. The three thresholds meet the marks that were set beforehand, but those differences miss theirs, of 20%, so a comparison between elemental solids is rough. Its bonds to other elements weren't checked.", "slab": "Mo₆₀N₉, over 84 Å². The slab was cut from the bulk crystal, with 5 atomic layers. The lowest 2 are held at the bulk's places. The modified layer is the lowest, in r²SCAN+rVV10 in our DFT code, of those that learned potentials proposed after 9,941 trial structures. A plasma leaves a layer that is less ordered, and often thicker. Its lattice is r²SCAN+rVV10's, from our DFT code. Its free atoms were relaxed in r²SCAN in VASP, to a largest force of 0.02 eV/Å.", "threshold_in_r²SCAN": {"eV": 9.69, "between_eV": [9.668, 10.2], "found": "where the spare energy vanishes, by interpolation", "the_N_leaves_just_above_it_as": "N", "ratio_to_the_frozen_removal_energy": 1.37, "note": "After a kick of 9.668 eV, N comes clear, but too slowly along the normal to get away. It then still has 1.3 eV of sideways motion, and wasn't followed further, so it might bounce off, and a kick under this threshold remove it in the end."}, "the_kicked_atoms": {"about": "In r²SCAN, before the kick. Bonds are judged by distance, up to 1.25 times the covalent radii's sum, but none is counted between a compound's cations, and only one for an H on a non-metal. Bader's charges scatter by about 0.1 e between like atoms.", "kicked_mass_Da": 14.0, "depth_of_the_N_under_the_highest_atom_Å": 0.33, "bonds_to_the_rest_Å": {"N–Mo": [1.91, 1.95, 2.08]}, "Bader_charges_e": {"the_kicked_N": -1.12, "mean_of_the_atoms_that_hold_it": {"Mo": 0.9}}}, "frozen_removal_energy": {"about": "The energy to take the kicked atoms far away with every atom frozen, theirs and the slab's, as single points on the r²SCAN structure. The slab and the free atoms are each neutral, and each the lowest that a few starting spins led to. The other methods start from r²SCAN's electronic states, and only rVV10 has long-range dispersion. Nothing relaxes, so it's more than a desorption energy.", "eV": {"r²SCAN": 7.07, "r²SCAN+rVV10": 7.2, "PBEsol": 7.87, "RPBE": 6.8}, "the_methods": "agree that it costs energy", "spread_eV": 1.07, "spread_%_of_r²SCAN's": 15.1, "moments_in_r²SCAN_μB": {"free N": 3, "the slab that is left": 0.55}, "note": "The slab that is left has 0.0 μB in PBEsol and 0.0 μB in RPBE."}, "trials_in_r²SCAN": [{"kick_eV": 9.668, "outcome": "N comes clear, but would fall back", "after_fs": 98, "steps_calculated": 72, "highest_rise_Å": 3.89, "kinetic_energy_along_the_normal_eV": 0.02, "binding_that_remains_eV": 0.05, "spare_eV": -0.03, "gained_by_changes_of_spin_state_eV": 0.03, "drift_of_the_total_energy_%_of_the_kick": 0.0}, {"kick_eV": 10.2, "outcome": "N leaves", "after_fs": 75, "steps_calculated": 64, "highest_rise_Å": 4.41, "kinetic_energy_along_the_normal_eV": 0.64, "binding_that_remains_eV": 0.06, "spare_eV": 0.56, "gained_by_changes_of_spin_state_eV": 0.03, "drift_of_the_total_energy_%_of_the_kick": 0.2}], "the_slowest_flight_that_left": {"about": "In r²SCAN, after the kick of 10.2 eV. The rise, the kinetic energy and the pull are along the normal, for the centre of mass of the kicked atoms with any ligands that hung on them, less any that have broken away. Their moment is that within the PAW spheres, which hold only part of it.", "columns": ["fs", "rise_Å", "kinetic_energy_eV", "the_cell's_potential_energy_eV", "pull_back_eV_per_Å", "moment_μB"], "rows": [[4.63, 0.54, 9.07, 1.12, 3.32, 0.0], [9.69, 1.07, 7.13, 2.95, 3.87, 0.0], [14.42, 1.51, 5.46, 4.29, 3.21, 0.73], [20.76, 2.02, 4.09, 5.1, 2.34, 1.2], [27.67, 2.5, 2.99, 5.6, 2.22, 1.39], [36.48, 3.01, 1.93, 6.14, 1.86, 1.56], [47.65, 3.51, 1.15, 6.8, 1.21, 1.71], [61.56, 4.01, 0.75, 7.42, 0.46, 1.84]], "hardest_pull_eV_per_Å": 4.16, "at_a_rise_of_Å": 1.42, "as_N_comes_clear": {"angle_from_the_normal_deg": 57, "kinetic_energy_of_its_sideways_motion_eV": 1.46, "kinetic_energy_of_the_slab_eV": 0.45, "largest_move_of_an_atom_of_the_slab_Å": 0.47}}, "least_energy_of_a_particle_that_could_give_the_kick": {"about": "By the kinematics of one elastic head-on collision, from the r²SCAN threshold. They hold only for one direct hit from behind the atom, as by an electron that has crossed a thin foil, and aren't thresholds for a plasma's ions.", "an_ion_eV": {"He": 14.0, "Ne": 10.0, "Ar": 12.6, "Kr": 19.8, "Xe": 27.8}, "an_electron_keV": 58.5}, "tests_of_the_method": {"The frozen removal energy in r²SCAN on a shifted 4×4 mesh": {"eV": 7.08, "difference_eV": 0.01, "difference_%": 0.1}}, "structure": {"about": "In Å, with atoms counted from 0.", "cell": [[10.428, 0.0, 0.0], [-3.792, 8.044, 0.0], [0.0, 0.0, 24.7]], "symbols": ["Mo", "Mo", "Mo", "Mo", "Mo", "Mo", "Mo", "Mo", "Mo", "Mo", "Mo", "Mo", "Mo", "Mo", "Mo", "Mo", "Mo", "Mo", "Mo", "Mo", "Mo", "Mo", "Mo", "Mo", "Mo", "Mo", "Mo", "Mo", "Mo", "Mo", "Mo", "Mo", "Mo", "Mo", "Mo", "Mo", "N", "Mo", "Mo", "Mo", "Mo", "Mo", "Mo", "Mo", "Mo", "Mo", "Mo", "Mo", "Mo", "Mo", "Mo", "Mo", "Mo", "Mo", "Mo", "Mo", "Mo", "Mo", "Mo", "Mo", "Mo", "N", "N", "N", "N", "N", "N", "N", "N"], "positions": [[-0.474, 4.692, 2.0], [0.0, 7.373, 2.0], [1.422, 0.67, 2.0], [1.896, 3.352, 2.0], [2.37, 6.033, 2.0], [4.266, 2.011, 2.0], [4.74, 4.692, 2.0], [5.214, 7.373, 2.0], [6.636, 0.67, 2.0], [7.11, 3.352, 2.0], [-2.844, 6.033, 2.0], [-0.948, 2.011, 2.0], [0.948, 5.362, 4.223], [5.214, 0.0, 4.223], [2.844, 1.341, 4.223], [3.318, 4.022, 4.223], [3.792, 6.703, 4.223], [5.688, 2.681, 4.223], [6.162, 5.362, 4.223], [0.0, 0.0, 4.223], [8.058, 1.341, 4.223], [-1.896, 4.022, 4.223], [-1.422, 6.703, 4.223], [0.474, 2.681, 4.223], [6.628, 0.71, 6.386], [4.253, 2.003, 6.446], [7.116, 3.359, 6.432], [1.433, 0.66, 6.438], [-0.935, 2.015, 6.432], [-0.477, 4.691, 6.474], [1.905, 3.346, 6.469], [-1.46, 6.652, 8.754], [0.52, 2.671, 8.648], [-0.929, 1.907, 11.018], [-0.466, 4.746, 10.828], [0.294, 7.617, 10.899], [0.13, 3.258, 11.988], [2.341, 6.022, 6.442], [4.747, 4.688, 6.434], [5.207, 7.36, 6.409], [-2.84, 6.022, 6.481], [-0.005, 7.356, 6.481], [3.712, 6.833, 8.512], [8.052, 1.337, 8.654], [5.736, 2.63, 8.633], [6.163, 5.307, 8.813], [-0.058, 0.008, 8.608], [-1.812, 3.993, 8.681], [2.824, 1.344, 8.714], [1.026, 5.322, 8.79], [5.178, -0.001, 8.664], [3.412, 4.028, 8.682], [5.188, 7.193, 10.88], [7.19, 3.285, 10.838], [-3.162, 5.608, 11.254], [1.212, 0.226, 10.673], [4.52, 2.374, 10.87], [1.816, 3.108, 10.974], [2.625, 5.701, 10.962], [6.734, 0.641, 11.089], [5.215, 4.036, 12.718], [3.442, 4.033, 11.933], [2.867, 1.284, 11.082], [4.364, 5.509, 9.892], [1.858, 7.189, 11.972], [-1.932, 0.645, 12.085], [6.084, 2.314, 12.258], [-1.415, 6.527, 11.117], [5.7, 5.858, 12.387]], "held_atoms": [0, 1, 2, 3, 4, 5, 6, 7, 8, 9, 10, 11, 12, 13, 14, 15, 16, 17, 18, 19, 20, 21, 22, 23], "kicked_atoms": [68], "direction_of_the_kick": [0, 0, 1], "moves_of_over_0.2_Å_by_the_end_of_the_trial_at_10.2_eV": {"Mo 54": [-0.19, 0.0, 0.17], "Mo 60": [0.18, 0.37, 0.22], "N 61": [0.17, 0.21, 0.1], "N 66": [-0.08, 0.32, 0.09], "N 68": [-0.18, -2.56, 4.41]}}, "run_times": ["r²SCAN relaxation in VASP (69 atoms): 1,451 s on 32 vCPUs (Intel Xeon).", "single point in VASP (r²SCAN), 6 runs (68 to 69 atoms): 262 to 1,560 s each on 32 vCPUs (AMD EPYC, Intel Xeon).", "single points of a free atom or molecule in VASP, in several spin states (r²SCAN) (1 atoms): 18 s on 16 vCPUs (AMD EPYC).", "a leg of a r²SCAN trajectory in VASP, 6 runs (69 atoms): 1,849 to 6,538 s each on 32 vCPUs (AMD EPYC, Intel Xeon).", "single points in VASP (r²SCAN, r²SCAN+rVV10, PBEsol, RPBE), 2 runs (68 to 69 atoms): 470 to 955 s each on 32 vCPUs (AMD EPYC, Intel Xeon).", "single points of a free atom or molecule in VASP, in several spin states (r²SCAN, r²SCAN+rVV10, PBEsol, RPBE) (1 atoms): 28 s on 16 vCPUs (AMD EPYC).", "r²SCAN single point in VASP, with Bader's charges by critic2 (69 atoms): 266 s on 32 vCPUs (AMD EPYC)."]}